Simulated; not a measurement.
{"formula": "La2Hf2O7", "space_group": "Fd-3m", "property": "the optical frequencies, with the atoms that move in each", "method": {"name": "lattice dynamics at Γ, starting from the crystal as relaxed in SCAN", "program": "VASP 6.6.1", "run_in": "SCAN", "as_run": ["VASP calculated the vibrations at Γ from displacements in SCAN, for the relaxed crystal."], "in_general": "The harmonic frequencies at the zone centre of the primitive cell are calculated in the ground state's own method and magnetic order, for a metal or an insulator. They leave out the longitudinal shift, anharmonicity and the rest of the zone, so they can't show that a crystal is stable. Against 15 or more crystals' measurements, r²SCAN's and HSE06's highest frequency was typically 2 or 3% off, more if soft. Our DFT code gives the force constants, or VASP the forces on displaced atoms, from which our own scripts take them. The scripts impose the crystal's symmetry and the acoustic sum rule, and find the modes."}, "notes": ["VASP calculated the vibrations at Γ from displacements in SCAN, for the relaxed crystal."], "values": {"lowest_optical_vibration_at_Γ_in_cm⁻¹": 49, "highest_vibration_at_Γ_without_the_longitudinal_shift_in_cm⁻¹": 769}, "structure": {"origin_choice": 2, "cell": {"a": 10.739}, "sites": [["La", "16c", 0, 0, 0], ["Hf", "16d", 0.5, 0.5, 0.5], ["O", "8a", 0.125, 0.125, 0.125], ["O", "48f", 0.4202, 0.125, 0.125]], "relaxed_in": "SCAN", "starting_structure": "a calculated one from the Materials Project"}, "notes_on_the_results": {"notes": ["Optical vibrations at Γ in cm⁻¹, each with the element that has the largest share of its kinetic energy: 49 (×3, 98% La), 86 (×3, 48% La), 89 (×2, 65% La), 107 (×3, 95% Hf), 131 (×2, 47% O), 135 (×3, 85% La), 167 (×3, 61% Hf), 209 (94% Hf), 238 (×3, 98% O), 245 (×3, 100% O), 263 (85% La), 276 (×3, 98% O), 293 (×3, 57% O), 304 (×3, 100% O), 320 (×2, 100% O), 325 (×2, 50% O), 341 (×3, 90% O), 362 (88% O), 390 (×3, 100% O), 497 (100% O), 504 (×3, 96% O), 513 (×3, 100% O), 571 (×3, 99% O), 590 (×3, 100% O), 769 (×3, 100% O). In a polar crystal these are the transverse frequencies.", "Each element's frequency in cm⁻¹, if one of its atoms moved in every primitive cell, all in step, with the other atoms held, as a root mean square over sites and directions: La 143, Hf 178 and O 431. The root mean square of all the frequencies at Γ, with the three acoustic ones as zero, is 357 cm⁻¹."]}, "run_times": {"this_calculation": ["VASP, SCAN forces in one displaced cell for Γ phonons, 10 runs (22 atoms, 3×3×3 k-mesh): 5.0 to 14 min each on 16 vCPUs, summing to 86 min."]}}